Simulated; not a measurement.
{"formula": "RbThSe2F", "space_group": "P2_1/m", "property": "barrier to an ion's migration", "of": {"ion": "F", "charge": -1, "mechanism": "vacancy", "path": "the easiest"}, "method": {"name": "r²SCAN+rVV10 in a supercell, on paths from nudged elastic bands in the learned potential PET-MAD", "program": "The DFT code, with UPET 0.3.1 and ASE 3.30 for the paths", "known_error": "For halide vacancies in seven simple salts in our tests, plain r²SCAN missed measured barriers by about 0.15 eV on average, and made the fluorides' too low."}, "notes": ["The barrier is the least energy, above the lowest form of one isolated vacancy, at which the hops that were found join into an endless path. The energy to make the vacancy, its binding to other defects, and zero-point motion are left out.", "The supercell has 60 atoms and repeats every 10.3 Å, with the crystal's lattice held. The vacancy is made by removing F⁻, against a uniform background charge, so no polaron goes with it.", "The potential's own figures and the size corrections come from structures that the learned potential PET-MAD relaxed and DFT didn't. The potential was trained on r²SCAN, and has no notion of charge.", "Each energy has its own size correction, for the strain between the defect and its periodic copies, which the potential finds in a cell of 240 atoms.", "The search follows a limited number of forms and hops, and can miss a lower path.", "Fixed settings of the search for hops, unless a run says otherwise: BFGS relaxes the defect's forms to 0.015 eV/Å or for 150 steps, whichever comes first. Each hop is first relaxed halfway along, in up to 5 of the roomiest ways past the atoms in between. Only hops that may bear on a barrier, and a few more, get a band, by one of those ways. Another way gets one only if its middle lies below that band's top, so a lower way can be missed. A band starts with 5 to 9 images between its ends, and has springs of 1 eV/Å² and the improved tangent. FIRE moves it to 0.3 eV/Å or for 25 steps, and then, with its top image climbing and looser limits for the others, to 0.04 eV/Å or for 80 steps. A band that passes a resting place is split there. A top image that hasn't settled is then moved on its own, by BFGS. A hop is given up if its ends relax to other places, if over 0.12 eV/Å is left on its top image, or if an atom jumps over 2.2 Å between images. In a larger cell BFGS relaxes each form and saddle to 0.01 eV/Å or for 110 steps, with a saddle kept from moving along its unstable mode, or along its band if none is found. It counts as lost there if its fastest atom's distance to one of its 4 nearest neighbours changes by over 0.3 Å. Any band still running 120 minutes into the search is stopped, and so is any relaxation at 180 minutes.", "Fixed settings of the denser bands in PET-MAD: up to 12 hops that still have no saddle, and may decide the easiest path or the barrier that was asked for, get such bands from two starts, and keep the lower. Those have 7 to 35 images between their ends, whatever number the run has set, and springs of 5 eV/Å². FIRE moves them whole for up to 250 steps, and only then do their top images climb, by BFGS. They are given up 220 minutes into the search, and in this potential the search's other two limits on time are 180 minutes longer than usual.", "Fixed settings of DFT's correction of a hop: it takes up to 10 quasi-Newton steps, which start from the potential's force constants and move no atom over 0.2 Å. They end once the next is predicted to change the energy by under 0.02 eV, or 0.06 after the last that is allowed, and that change is added. A saddle whose first forces reach 0.15 eV/Å (rms) is also tested by a step off it, if any step is left.", "The values leave out spin–orbit coupling.", "The remaining notes are on the crystal's structure and ground state.", "The gap in r²SCAN+rVV10 is typically 20 to 30% too narrow, by our tests."], "caution": "Some of these results are doubtful; see the notes after them.", "structure": {"cell": {"a": 7.89, "b": 4.332, "c": 9.403, "beta": 107.57}, "sites": [["Rb", "2e", 0.2068, 0.25, 0.3034], ["Th", "2e", 0.3086, 0.25, 0.8155], ["Se", "2e", 0.6803, 0.25, 0.3816], ["Se", "2e", 0.6977, 0.25, 0.9685], ["F", "2e", 0.0221, 0.25, 0.7573]], "relaxed_in": "r²SCAN+rVV10", "starting_structure": "a calculated one from the Alexandria database"}, "values": {"barrier_eV": 0.89, "path_crosses_the_crystal": "along b", "hops_calculated_in_DFT": [{"between": "two F sites", "length_Å": 4.33, "direction": "along b", "saddle_above_the_lowest_form_eV": 0.89}], "neighbours_of_the_moving_ion": {"at_the_limiting_saddle": "2 Th at 2.45 to 2.50 Å and 1 Rb at 2.74 Å", "nearest_other_atom_there": "Se at 2.90 Å", "nearest_Th_there_had_they_not_moved": "2.64 to 2.69 Å", "nearest_Th_when_it_is_on_its_lattice_site": "1 at 2.16 Å"}, "size_correction_in_the_barrier_eV": -0.03, "by_the_learned_potential_alone": {"barrier_eV": 1.16, "energies_along_the_limiting_hop_without_size_correction_eV": [0.03, 0.14, 0.44, 0.79, 1.09, 1.18, 1.05, 0.74, 0.41, 0.13, 0.03], "limiting_hop_bows_by_Å": 0.7}}, "ground_state": {"method": "r²SCAN+rVV10", "program": "dft", "energy_above_hull_meV_per_atom": 38, "magnetic_order": "none"}, "notes_on_the_results": {"notes": ["On the potential's vacancy and saddle, r²SCAN+rVV10 found forces of 0.10 eV/Å (rms). Relaxing them in r²SCAN+rVV10 moved atoms by up to 0.10 Å. That took 1 step for the vacancy and 1 step for the saddle.", "Of 3 candidate hops, the potential has a finished band for each. With no correction for the cell's size, it has the limiting hop's top at 1.18 eV. The lowest hops that this calculation left to the potential are one of 5.22 Å, with its top at 2.57 eV; one of 5.16 Å, at 2.61 eV.", "By the potential alone, on structures that it relaxed and with its size corrections, joining hops into one network in the bc plane takes 1.3 eV more than its own easiest path.", "No barrier is given for all three directions, since F's sites don't join up in all three directions by hops of up to 6.3 Å, the longest that the search follows.", "To the potential this lattice is squeezed, with a mean pressure of 0.8 GPa, which can shift its own values.", "In the supercell the potential has 1.18 eV for the saddle that limits its own easiest path, and on the same structures, with no atom moved, a second potential, PET-OMat, has 0.87 eV."]}, "run_times": {"this_property": ["The learned potential PET-MAD, relaxations and nudged elastic bands for a vacancy's hops, then single points of the smaller cell in PET-OMat (59 atoms, at least 3 paths, minima and saddles relaxed again with 239 atoms): 3.6 min on 16 vCPUs (Intel Xeon).", "The learned potential PET-MAD, finite-difference Hessian to precondition DFT's steps, 2 runs (59 atoms): 47 to 49 s each on 4 vCPUs (AMD EPYC).", "r²SCAN+rVV10 single point, 4 runs (59 atoms, 1 k-point, charged cell): 60 to 61 s each on 4 vCPUs (Intel Xeon), summing to 4.0 min.", "Together these used 81 vCPU-minutes."]}}